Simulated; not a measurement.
{"formula": "Tm3Fe4Ge4", "space_group": "Immm", "property": "magnetic moments under pressure", "method": {"name": "r²SCAN, from cells of slightly less and more volume with the shape and atoms relaxed, at 0 K", "program": "our DFT code", "known_error": "In our tests of r²SCAN on three strongly magnetic metals, the net moment's fall with pressure was within 12% of the measured one in two of them, but three times too small in YFe₂, and in 29 crystals whose d ln m/d ln V was 1 or more, another meta-GGA found no magnetic order in half, and typically differed by a factor of two in the rest; none of those tests used our PAW files with 4f in the core."}, "notes": ["The remaining notes are on the crystal's structure and ground state.", "Tm is calculated as trivalent, with its 4f electrons held in the core, so their moment and levels are left out. Its PAW file is pslibrary's, regenerated with an added f projector that was set by agreement with VASP.", "r²SCAN puts the magnetic metals Cr, Fe and Co too low in energy beside many of their compounds, so one that has been made can seem unstable, most of all where that element is among its competing phases.", "r²SCAN can give a metal moments that are too large, or that the real one lacks, and can choose the wrong order."], "caution": "Some of these results are doubtful; see the notes after them.", "values": {"log_moment_slope_with_log_volume": 0.72, "hydrostatic_bulk_modulus_GPa": 107}, "structure": {"cell": {"a": 4.139, "b": 6.775, "c": 13.409}, "sites": [["Tm", "2a", 0, 0, 0], ["Tm", "4j", 0.5, 0, 0.3725], ["Fe", "8l", 0, 0.3218, 0.3273], ["Ge", "4h", 0, 0.1952, 0.5], ["Ge", "4i", 0, 0, 0.2227]], "relaxed_in": "r²SCAN", "starting_structure": "a calculated one from the Materials Project"}, "ground_state": {"method": "r²SCAN", "program": "our DFT code", "energy_above_hull_meV_per_atom": 26, "magnetic_order_without_4f_moments": "antiferromagnetic"}, "notes_on_the_results": {"notes": ["With 2% less and more volume (steps of 0.02 in ln V), and the shape and atoms relaxed, in the same magnetic order, the pressure changes by +2.23 and −2.05 GPa, which is a bulk modulus of 107 GPa. Each 1% of volume changes a by 0.31%, b by 0.37% and c by 0.33%.", "The integral of the spin density's size, which is 1.10 μB per atom, changes by −1.47% when squeezed and by +1.42% when stretched, so d ln m/d ln V is 0.72.", "Its elastic constants didn't settle whether the structure is mechanically stable, and these results are for it with its symmetry kept."]}, "run_times": {"this_property": ["Our DFT code, r²SCAN relaxation in a fixed cell, 7 runs (22 atoms, 240 k-points, spin-polarised): from 1.8 min (2 steps) to 4.2 min (4 steps) on 16 vCPUs (AMD EPYC), summing to 19 min."]}}